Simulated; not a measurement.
{"formula": "NiAgAu", "space_group": "P4/nmm", "property": "optical response and colour of a metal", "method": {"name": "r²SCAN", "program": "dft", "known_error": "In our tests on 21 metals, its reflectance near 633 nm missed the measured one by 4 percentage points in the median, but by 19 to 28 in copper, TiN and AuAl₂, and in an earlier test by 38 in VN."}, "notes": ["The spectrum is that of independent particles, without local fields or spin–orbit coupling. The free electrons' damping isn't calculated, but taken as 0.1 eV. The transitions between bands are smeared by 0.1 eV, and their lifetimes, which would smooth peaks and dips, are left out.", "A reflectance is a flat surface's at normal incidence, and the colour is that of its mirror reflection in daylight. They and ε are means over polarisations. The film is free-standing and has that mean ε, and the sunlight is AM1.5G. The sphere is far smaller than the wavelength, and a value for a range is a mean over photon energy.", "r²SCAN puts the filled d bands of Ag and Au too high, so any transitions from them begin too low, in a true metal by some tenths of an eV. These are the figures of the magnetic order that is given, and can change much with that order. The plasma energy and colour can be far off if the moments are false.", "The lowest plasmon is taken as the first energy at which ε₁ rises through zero with an ε₂ under 2, or under 5 if that zero is sharp.", "The remaining notes are on the crystal's structure and ground state.", "r²SCAN can give a metal moments that are too large, or that the real one lacks, and can choose the wrong order."], "caution": "The crystal's structure or ground state is in some doubt; see the notes after the results.", "structure": {"origin_choice": 2, "cell": {"a": 2.879, "c": 10.936}, "sites": [["Ni", "2c", 0.25, 0.25, 0.057], ["Ag", "2c", 0.25, 0.25, 0.4054], ["Au", "2c", 0.25, 0.25, 0.7862]], "relaxed_in": "r²SCAN", "starting_structure": "a calculated one from the Alexandria database"}, "values": {"unscreened_plasma_energy_of_free_electrons_eV": 6.64, "least_unscreened_plasma_energy_over_polarisations_eV": 6.48, "polarisation_of_plasmon_and_onset": "none, as they are those of the mean ε", "lowest_plasmon_eV": null, "interband_onset_eV": null, "reflectance_percent": {"450 nm": 59, "550 nm": 65, "633 nm": 71, "650 nm": 72}, "permittivity_at_633_nm": {"ε1": -13, "ε2": 13}, "interband_ε2": {"0.5 eV": 40, "0.75 eV": 32, "1 eV": 30, "1.25 eV": 26, "1.5 eV": 22, "2 eV": 12, "3 eV": 7.7, "5 eV": 5.1}, "plasmonic_quality_−ε1/ε2_at_633_nm": 1.0, "colour_CIELAB": {"L*": 85, "a*": 2, "b*": 6, "C*": 6}, "sunlight_absorbed_by_an_opaque_piece_percent": 28, "daylight_through_a_10_nm_film_percent": 32, "width_of_hyperbolic_range_eV": 0.0, "absorption_of_a_small_sphere_in_water_um2_per_um3": {"400 to 700 nm": 22, "700 to 1350 nm": 3.6}, "mean_interband_ε2_from_800_to_2500_nm": 29}, "ground_state": {"method": "r²SCAN", "program": "dft", "energy_above_hull_meV_per_atom": 91, "magnetic_order": "ferromagnetic", "kind_of_order_is_decided_in_this_method": false}, "notes_on_the_results": {"notes": ["The free electrons' plasma energy is 6.64 eV (6.7 across c and 6.5 along c). The mean ε₁ first rises through zero at 7.30 eV, but with an ε₂ of 3.0 that is too damped to count as a plasmon. With such a loss a zero counts only if its width is under a fifth of its energy, and this one's width is more than that energy. The mean ε has no plasmon up to 24 eV.", "The mean ε₂ of the transitions between bands is already over 1 at 0.3 eV, the lowest energy that is looked at, so no onset is given.", "At 633 nm, depending on the polarisation, it reflects 70% across c and 74% along c, a contrast of 4 points.", "The absorption of a small sphere of it in water has no strong, clear peak between 0.5 and 5 eV, but rises to 83 μm² per μm³ by 5 eV. The sphere's plasmon needs ε₁ near −3.5 and a small ε₂.", "From 6.34 eV to 7.50 eV, ε₁ is negative for one polarisation and positive for another. But to count as hyperbolic it has to be larger in size than ε₂ in both, and no such range is 0.05 eV wide. Within that stretch it comes nearest at 6.84 eV, where ε is −0.45 + 3.3i across c and 0.44 + 3.4i along c.", "The remaining notes are on the crystal's structure and ground state.", "The magnetic order is undecided, since the lowest states are too close to rank with confidence."]}, "run_times": {"this_property": ["r²SCAN single point with independent-particle optics (6 atoms, 1,152 k-points, 99 bands, k·p interpolation between the k-points, spin-polarised): 4.1 min on 4 vCPUs (Intel Xeon)."]}}